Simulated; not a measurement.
{"formula": "ZnSnN2", "space_group": "Pna2_1", "property": "infrared spectrum", "method": {"name": "r²SCAN, from the harmonic vibrations at Γ and the Born charges", "program": "dft", "known_error": "In our tests of r²SCAN on 200 measured infrared and Raman lines of 41 crystals, half of the frequencies were within 1.6% and nine in ten within 7%, soft ones worst, but no intensity was compared with a measurement."}, "notes": ["By symmetry, the optical modes are 12A2, seen in Raman spectra alone; and 11A1 + 11B1 + 11B2, seen in both Raman and infrared spectra.", "Only a few kinds of bond are examined in naming a mode's motion, so it may also stretch others.", "The lines are at their harmonic, transverse frequencies. Stability away from Γ wasn't calculated. Intensities are areas, averaged over directions and for a mole of the formula as it's written. A relative one has the largest as 100, and is null where symmetry forbids the line. Brackets give the direction of the field that is absorbed. Only the main shares of the kinetic energy are given.", "The values leave out spin–orbit coupling."], "caution": "Some of these results are doubtful; see the notes after them.", "structure": {"cell": {"a": 5.847, "b": 6.733, "c": 5.474}, "sites": [["Zn", "4a", 0.0827, 0.125, 0], ["Sn", "4a", 0.088, 0.6249, 0.0004], ["N", "4a", 0.08, 0.1243, 0.3749], ["N", "4a", 0.0825, 0.6256, 0.3795]], "relaxed_in": "r²SCAN", "starting_structure": "a calculated one from the Materials Project"}, "values": {"infrared_active_lines": 33, "strongest_line_cm-1": 438, "its_intensity_km_per_mol": 670, "total_intensity_km_per_mol": 3610, "highest_polar_longitudinal_frequency_cm-1": 694, "lines": [{"frequency_cm-1": 100, "symmetry": "A1 (∥ c)", "relative_intensity": 0, "raman_active": true, "kinetic_energy": "Sn 70%, Zn 21%"}, {"frequency_cm-1": 101, "symmetry": "B1 (∥ a)", "relative_intensity": 0, "raman_active": true, "kinetic_energy": "Sn 52%, Zn 38%"}, {"frequency_cm-1": 104, "symmetry": "A2", "relative_intensity": null, "raman_active": true, "kinetic_energy": "Sn 51%, Zn 39%"}, {"frequency_cm-1": 123, "symmetry": "A2", "relative_intensity": null, "raman_active": true, "kinetic_energy": "Sn 92%"}, {"frequency_cm-1": 136, "symmetry": "B1 (∥ a)", "relative_intensity": 0, "raman_active": true, "kinetic_energy": "Zn 55%, Sn 39%"}, {"frequency_cm-1": 139, "symmetry": "A1 (∥ c)", "relative_intensity": 0, "raman_active": true, "kinetic_energy": "Zn 55%, Sn 39%"}, {"frequency_cm-1": 141, "symmetry": "B2 (∥ b)", "relative_intensity": 0, "raman_active": true, "kinetic_energy": "Zn 59%, Sn 35%"}, {"frequency_cm-1": 145, "symmetry": "A2", "relative_intensity": null, "raman_active": true, "kinetic_energy": "Zn 91%"}, {"frequency_cm-1": 146, "symmetry": "A1 (∥ c)", "relative_intensity": 0, "raman_active": true, "kinetic_energy": "Zn 67%, Sn 26%"}, {"frequency_cm-1": 169, "symmetry": "B1 (∥ a)", "relative_intensity": 0, "raman_active": true, "kinetic_energy": "Zn 62%, Sn 35%"}, {"frequency_cm-1": 169, "symmetry": "A2", "relative_intensity": null, "raman_active": true, "kinetic_energy": "Zn 71%, Sn 26%"}, {"frequency_cm-1": 173, "symmetry": "B2 (∥ b)", "relative_intensity": 0, "raman_active": true, "kinetic_energy": "Zn 90%"}, {"frequency_cm-1": 176, "symmetry": "A1 (∥ c)", "relative_intensity": 0, "raman_active": true, "kinetic_energy": "Zn 57%, Sn 39%"}, {"frequency_cm-1": 181, "symmetry": "B2 (∥ b)", "relative_intensity": 0, "raman_active": true, "kinetic_energy": "Sn 75%, Zn 21%"}, {"frequency_cm-1": 208, "symmetry": "A2", "relative_intensity": null, "raman_active": true, "kinetic_energy": "Zn 56%, Sn 39%"}, {"frequency_cm-1": 209, "symmetry": "B1 (∥ a)", "relative_intensity": 0, "raman_active": true, "kinetic_energy": "Zn 56%, Sn 39%"}, {"frequency_cm-1": 224, "symmetry": "B2 (∥ b)", "relative_intensity": 2, "raman_active": true, "kinetic_energy": "Zn 53%, Sn 46%"}, {"frequency_cm-1": 225, "symmetry": "A1 (∥ c)", "relative_intensity": 1, "raman_active": true, "kinetic_energy": "Zn 53%, Sn 45%"}, {"frequency_cm-1": 239, "symmetry": "A2", "relative_intensity": null, "raman_active": true, "kinetic_energy": "Sn 68%, Zn 28%"}, {"frequency_cm-1": 242, "symmetry": "B2 (∥ b)", "relative_intensity": 0, "raman_active": true, "kinetic_energy": "Sn 59%, Zn 39%"}, {"frequency_cm-1": 255, "symmetry": "B1 (∥ a)", "relative_intensity": 0, "raman_active": true, "kinetic_energy": "Sn 53%, Zn 45%"}, {"frequency_cm-1": 431, "symmetry": "A1 (∥ c)", "relative_intensity": 23, "raman_active": true, "kinetic_energy": "N 92%", "motion": "stretches Zn–N"}, {"frequency_cm-1": 432, "symmetry": "B1 (∥ a)", "relative_intensity": 93, "raman_active": true, "kinetic_energy": "N 90%", "motion": "stretches Zn–N"}, {"frequency_cm-1": 438, "symmetry": "A1 (∥ c)", "relative_intensity": 100, "raman_active": true, "kinetic_energy": "N 90%", "motion": "stretches Zn–N"}, {"frequency_cm-1": 439, "symmetry": "A2", "relative_intensity": null, "raman_active": true, "kinetic_energy": "N 93%", "motion": "stretches Zn–N"}, {"frequency_cm-1": 451, "symmetry": "B2 (∥ b)", "relative_intensity": 84, "raman_active": true, "kinetic_energy": "N 90%", "motion": "stretches Zn–N"}, {"frequency_cm-1": 459, "symmetry": "B1 (∥ a)", "relative_intensity": 15, "raman_active": true, "kinetic_energy": "N 93%", "motion": "stretches Zn–N"}, {"frequency_cm-1": 482, "symmetry": "A2", "relative_intensity": null, "raman_active": true, "kinetic_energy": "N 95%", "motion": "stretches Zn–N"}, {"frequency_cm-1": 503, "symmetry": "B2 (∥ b)", "relative_intensity": 0, "raman_active": true, "kinetic_energy": "N 99%", "motion": "stretches Zn–N"}, {"frequency_cm-1": 519, "symmetry": "A2", "relative_intensity": null, "raman_active": true, "kinetic_energy": "N 94%", "motion": "stretches Sn–N and Zn–N"}, {"frequency_cm-1": 521, "symmetry": "A1 (∥ c)", "relative_intensity": 37, "raman_active": true, "kinetic_energy": "N 91%", "motion": "stretches Sn–N and Zn–N"}, {"frequency_cm-1": 536, "symmetry": "B1 (∥ a)", "relative_intensity": 16, "raman_active": true, "kinetic_energy": "N 92%", "motion": "stretches Sn–N and Zn–N"}, {"frequency_cm-1": 539, "symmetry": "B2 (∥ b)", "relative_intensity": 65, "raman_active": true, "kinetic_energy": "N 92%", "motion": "stretches Sn–N and Zn–N"}, {"frequency_cm-1": 559, "symmetry": "A1 (∥ c)", "relative_intensity": 0, "raman_active": true, "kinetic_energy": "N 100%", "motion": "stretches Sn–N and Zn–N"}, {"frequency_cm-1": 576, "symmetry": "B2 (∥ b)", "relative_intensity": 0, "raman_active": true, "kinetic_energy": "N 95%", "motion": "stretches Sn–N and Zn–N"}, {"frequency_cm-1": 578, "symmetry": "A2", "relative_intensity": null, "raman_active": true, "kinetic_energy": "N 93%", "motion": "stretches Sn–N"}, {"frequency_cm-1": 582, "symmetry": "B1 (∥ a)", "relative_intensity": 1, "raman_active": true, "kinetic_energy": "N 94%", "motion": "stretches Sn–N and Zn–N"}, {"frequency_cm-1": 622, "symmetry": "A1 (∥ c)", "relative_intensity": 2, "raman_active": true, "kinetic_energy": "N 93%", "motion": "stretches Sn–N"}, {"frequency_cm-1": 628, "symmetry": "A2", "relative_intensity": null, "raman_active": true, "kinetic_energy": "N 95%", "motion": "stretches Sn–N"}, {"frequency_cm-1": 631, "symmetry": "A1 (∥ c)", "relative_intensity": 30, "raman_active": true, "kinetic_energy": "N 95%", "motion": "stretches Sn–N"}, {"frequency_cm-1": 635, "symmetry": "B2 (∥ b)", "relative_intensity": 16, "raman_active": true, "kinetic_energy": "N 96%", "motion": "stretches Sn–N"}, {"frequency_cm-1": 637, "symmetry": "B1 (∥ a)", "relative_intensity": 36, "raman_active": true, "kinetic_energy": "N 95%", "motion": "stretches Sn–N"}, {"frequency_cm-1": 656, "symmetry": "B1 (∥ a)", "relative_intensity": 14, "raman_active": true, "kinetic_energy": "N 97%", "motion": "stretches Sn–N"}, {"frequency_cm-1": 666, "symmetry": "B2 (∥ b)", "relative_intensity": 2, "raman_active": true, "kinetic_energy": "N 99%", "motion": "stretches Sn–N"}, {"frequency_cm-1": 667, "symmetry": "A2", "relative_intensity": null, "raman_active": true, "kinetic_energy": "N 96%", "motion": "stretches Sn–N"}]}, "ground_state": {"method": "r²SCAN", "program": "dft", "energy_above_hull_meV_per_atom": 0, "magnetic_order": "none"}, "notes_on_the_results": {"notes": ["The second strongest line, at 432 cm⁻¹, is 93% as strong as the strongest, so a small error could make them change places.", "The Born charges, as means over directions and each element's atoms, are 2.11 for Zn, 3.34 for Sn and −2.72 for N.", "The remaining notes are on the crystal's structure and ground state.", "At its size, the gap in r²SCAN is typically 20 to 40% too narrow, by our tests, and can be under half the real one."]}, "run_times": {"this_property": ["r²SCAN DFPT Γ-point phonons, permittivity and Born charges with their ground state (16 atoms, 200 k-points, further k-points of its own for the field's response): 2.4 min on 16 vCPUs (AMD EPYC)."]}}